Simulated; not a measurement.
{"formula": "Ca2La", "space_group": "Cmcm", "property": "relaxed structure and formation energy", "method": {"name": "r²SCAN", "program": "dft", "known_error": "On alloys and other crystals with few anions or none in our tests, it missed measured formation enthalpies by 0.05 eV per atom and volumes by 1.5% on average. Its competing phases and elements may have used any of our builds. Put on one zero, their energies agreed within 0.13 meV per atom in nine of ten, but about one magnetic run in fifty ended in another state."}, "notes": ["A learned potential took the relaxation's first steps, and DFT finished it. No distortion of lower symmetry was looked for, except any that an order of spins or orbitals brings, so the crystal may be unstable against one.", "The hull is built from a list of measured and predicted phases of these elements, in the same method. Most of those were relaxed by a learned potential and then loosely by DFT, which in a few left the potential's cell as it was.", "The states at the Fermi level are averaged over about 0.1 eV.", "A label such as Ca1 counts that element's sites, in the structure's order.", "The formation energy is relative to fcc Ca and double hcp La.", "Our list of phases has no other structure of this formula, so none was compared.", "r²SCAN can give a metal moments that are too large, or that the real one lacks, and can choose the wrong order."], "structure": {"cell": {"a": 3.821, "b": 20.691, "c": 6.266}, "sites": [["Ca", "4c", 0, 0.0563, 0.25], ["Ca", "4c", 0, 0.3867, 0.25], ["La", "4c", 0, 0.7245, 0.25]], "relaxed_in": "r²SCAN", "before_relaxation": {"source": "a calculated one from the Alexandria database", "space_group": "Cmcm", "cell": {"a": 3.823, "b": 20.485, "c": 6.141}, "sites": [["Ca", "4c", 0, 0.0574, 0.25], ["Ca", "4c", 0, 0.3852, 0.25], ["La", "4c", 0, 0.7249, 0.25]]}}, "values": {"formation_energy_eV_per_atom": 0.016, "energy_above_hull_meV_per_atom": 16, "cohesive_energy_eV_per_atom": 2.68, "band_gap_eV": 0.0, "states_at_fermi_level_per_eV_per_atom": 0.78, "unenhanced_sommerfeld_coefficient_mJ_per_K2_per_mol_of_atoms": 1.85, "density_g_per_cm3": 2.94, "volume_Å3_per_atom": 41.28, "magnetic_order": "ferromagnetic", "kind_of_order_is_decided_in_this_method": true, "net_moment_μB_per_formula_unit": 0.9, "dimensions_of_bonding": 3, "is_polar": false, "nearest_neighbours_Å": {"Ca–Ca": 3.82, "La–La": 3.82}, "neighbours": {"Ca1": "10 Ca at 3.82 to 4.00 Å and 2 La at 3.97 Å [anticuboctahedron]", "Ca2": "8 Ca (2 at 3.82, 4 at 3.85 and 2 at 4.00 Å) and 4 La (2 at 3.86 and 2 at 3.89 Å) [anticuboctahedron]", "La": "6 La at 3.82 Å and 6 Ca (2 at 3.86, 2 at 3.89 and 2 at 3.97 Å) [anticuboctahedron]"}, "lowest_mixture_of_other_formulas": [{"formula": "Ca", "share_of_atoms": 0.667}, {"formula": "La", "share_of_atoms": 0.333}], "energy_above_that_mixture_meV_per_atom": 16}, "notes_on_the_results": {"notes": ["The relaxed crystal is itself among the listed phases, one from Alexandria."]}, "run_times": {"relaxation_and_ground_state": ["The learned potential PET-MAD, first guess at the structure, which DFT may not use (6 atoms): 42 s on 4 vCPUs (AMD EPYC).", "r²SCAN single point, 6 runs (6 atoms): from 13 s (240 k-points, light settings) to 58 s (240 k-points, spin-polarised, light settings) on 4 vCPUs (AMD EPYC), summing to 3.6 min.", "r²SCAN single point, 6 runs (12 atoms, 120 k-points, spin-polarised, light settings): 20 to 44 s each on 16 vCPUs (AMD EPYC), summing to 2.7 min.", "r²SCAN relaxation, 4 runs (spin-polarised): from 28 s (6 atoms, 144 k-points, 5 steps) to 47 s (12 atoms, 80 k-points, 5 steps) on 16 vCPUs (AMD EPYC), summing to 2.5 min.", "r²SCAN single point with band energies (6 atoms, 360 k-points, bands at 186 k-points, spin-polarised): 28 s on 16 vCPUs (AMD EPYC).", "Together these used 1.8 vCPU-hours."]}}